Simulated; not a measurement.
{"defect": "Al in place of Zr", "place": "8.4 Å from the electrode's outer plane at interface 1, in the amorphous ZrO₂", "stack": "amorphous ZrO₂ between TiN(001) electrodes with 5.2 more O per nm²", "series": ["Al in place of the oxide's cation, in a stack of amorphous ZrO₂ between TiN(001) electrodes with 5.2 more O per nm², by its depth", "Impurities in place of the oxide's cation in the middle of the oxide, in a stack of amorphous ZrO₂ between TiN(001) electrodes with 5.2 more O per nm², by the element", "Al in place of the oxide's cation in the middle of the oxide, for amorphous ZrO₂ between electrodes, by the electrode"], "model": "The clean cell has 298 atoms and an area of 116 Å², with sides of 10.8 and 10.8 Å. It repeats the electrode and the oxide with no vacuum, so it's a shorted capacitor with two interfaces, whose outer planes of metal are 19.7 Å apart. The electrode is 5 atomic planes of rock-salt TiN(001). It has r²SCAN's lattice. The oxide has 6 O atoms beyond its formula for each interface. So thin a glass lies partly in layers along the electrodes. The learned potential PET-MAD melted the oxide and cooled it over 19 ps to its bulk's density, with springs that kept the electrode whole and the layers from mixing. r²SCAN took the lowest of 3 such stacks, tried 28 local disturbances on it (none of the last round lowered it by over 0.06 eV), and relaxed its atoms and period. It is one model, and a real interface has many structures. A barrier comes from a straight line through the oxide's inner potentials, extended towards the metal, though in a glass they can bend. ", "method": "Plane-wave PAW DFT, with waves that fade out about a cutoff of 510 eV and end at 561, a shifted 2×2×1 k-mesh and 0.2 eV of Gaussian smearing, extrapolated to none. The meta-GGA r²SCAN and the screened hybrid HSE06 each relaxed all the atoms, and the meta-GGA LAK is a single point on r²SCAN's structures. Each functional's last run had a search for lower electronic states, and a free spin unless a note says otherwise. A hybrid gives the oxide the widest gap of these, and is the least suited to the metal. The learned potential PET-MAD relaxed 16 starts at this site. r²SCAN relaxed 3 of the resulting forms, and then the lowest with its ions moved as for a higher and a lower charge. HSE06 began from r²SCAN's lowest, from any near rival of another charge, and with those moves if a level lay near the Fermi level. Before r²SCAN's lowest form was chosen, another learned potential relaxed 64 distortions of the best so far, and r²SCAN relaxed 2 of the new forms that it gave. The lattice is the clean stack's. Every formation energy includes r²SCAN's step to a 4×4×1 mesh, which is −0.07 eV. The oxide's band edges are its bulk's in the same functional, lined up by the potential at its inner atoms. A glass's lie in the tails of its bands. The cell is neutral, so any charge on the defect comes from the electrodes, whose Fermi level sets it. Every value is for this cell's 8.6 × 10¹³ defects per cm², with no correction to a lone defect. Inside the oxide that density favours smaller charges, lowers a positive defect's levels and raises a negative one's. No value has vibrations or temperature.", "known_errors": "Against 10 measured barriers for electrons, in stacks with stoichiometric interfaces, HSE06 was 1.34 eV off on average (42% of their size), mostly too low. That failed our check, as it did no better between like cases than predicting no change. Against 8 measured barriers for electrons, in stacks with oxidised interfaces, HSE06 was 0.80 eV off on average (25% of their size), mostly too low. That failed our check, as it did no better between like cases than predicting no change. A defect's shift of the barrier had the measured sign in 9 of 9 cases in HSE06, as a median over sites, though 7 of those medians were under 0.1 eV. No formation energy or size of a shift was checked. Where this model's barriers differ from a real gate's, a defect inside the oxide can take another charge there, and its energy differs by about its charge times that. In r²SCAN, doubling the cell's area (at one k-point) lowered the formation energies of charged defects inside the oxide by 0.07 to 0.21 eV in HfO₂ (four cases, averaging 3.5% of their mean size) and by 0.4 to 0.5 eV in SiO₂ (three, 23%). It moved two in amorphous Al₂O₃ by −0.1 and +0.7 eV, the second of which had rebuilt the small cell's glass, and two at an interface by up to 0.06 eV. A harder search, from other random starts, agreed within 0.02 eV in 22 of 23 sampled cases, and lowered one O vacancy in a glass by 1.4 eV (23%). Both used only PET-MAD. Further starts from another learned potential lowered 5 of 50 cases by over 0.1 eV, by a median of 0.4 eV (19%) and up to 4.8, and the method says whether this case had those. No search annealed, so a lower form can still be missed, above all in a glass.", "notes": ["In r²SCAN the bonding also changed over 5 Å from the defect (O146–Zr238), which is particular to this model, and the bands' shifts include that dipole."], "conventions": "A formation energy exchanges atoms with fcc Al and hcp Zr. A solid element has its r²SCAN structure and no spin, and a hybrid's energy for a metal is a doubtful zero. Edges and peaks count from the Fermi level, and the near atoms' places from the defect, with z rising through the oxide from interface 1 to 2. The barrier runs from the Fermi level to the oxide's conduction edge, and HSE06's is for its own relaxed stack. The bands' shift fades towards a far electrode because the two are shorted. A peak is one in the density of Kohn–Sham states on the oxide's atoms near the defect, between −5 and +2.8 eV, and isn't a charge transition level. An orbital of both spins that lay wholly on those atoms would count as two states. The defect's charge state counts from the clean site, and is inferred from the count of electrons, the spin and the electrode's gain of Bader electrons, where those agree. Other charge states are given if they were found within 0.7 eV in r²SCAN, or 0.35 in HSE06. The electrode's gain is a tenth to four fifths of the charge, since the oxide's polarisation offsets part of it, and its outer layer can take part.", "the_site_in_the_clean_stack_in_r²SCAN": [{"atom": "Zr135", "bonds_angstrom": ["O 2.04", "O 2.07", "O 2.07", "O 2.12", "O 2.19", "O 2.22"], "bader_charge": 2.67}], "formation_energy_eV": {"HSE06": 1.77, "LAK": 2.03, "r²SCAN": 2.01}, "inferred_charge_state": {"HSE06": "−1", "LAK": "−1", "r²SCAN": "−1"}, "electron_barrier_of_the_clean_interface_eV": {"HSE06": 2.0, "LAK": 1.77, "r²SCAN": 1.78}, "agreement_of_the_functionals": {"formation_energy": "the same sign in all, with a spread of 0.26 eV, or 13% of its mean size"}, "relaxed_structure": {"HSE06": {"bonds_angstrom": {"Al299": {"O161": 1.75, "O232": 1.76, "O149": 1.78, "O182": 1.79}}, "new_bonds_between_host_atoms_angstrom": {"O158–Zr201": 2.42}, "broken_bonds_angstrom": {"O222–Zr272": 3.1}, "largest_move_of_a_host_atom_angstrom": {"within 5 Å": 0.53, "beyond": 0.36}, "near_atoms_angstrom": {"Al299": [0.0, 0.0, 0.0], "O161": [-1.51, 0.33, -0.83], "O232": [0.93, 1.46, -0.31], "O149": [0.17, -1.01, 1.46], "O182": [0.61, -1.39, -0.95], "O169": [0.21, 0.44, -2.69], "Zr156": [1.71, -2.4, 0.59], "O179": [0.74, 1.91, 2.25], "O158": [-2.63, -0.52, 1.66], "Zr220": [-1.63, -0.93, -2.6], "Zr208": [0.26, 2.51, -2.03], "Zr195": [1.71, -1.17, -2.71], "Zr247": [-3.41, 0.0, -0.16], "O222": [2.96, -0.96, 1.41], "O194": [-2.74, -1.97, -1.04], "Zr201": [-1.07, -2.03, 2.73], "Zr256": [1.89, 2.97, 0.87]}}, "r²SCAN": {"bonds_angstrom": {"Al299": {"O161": 1.76, "O232": 1.76, "O149": 1.77, "O182": 1.8}}, "new_bonds_between_host_atoms_angstrom": {"O158–Zr201": 2.45}, "broken_bonds_angstrom": {"O146–Zr238": 3.13, "O222–Zr272": 2.95}, "largest_move_of_a_host_atom_angstrom": {"within 5 Å": 0.5, "beyond": 0.35}}}, "other_minima_without_the_electronic_search": {"HSE06": [{"eV_higher": 0.77, "bonded_to": "five O"}], "r²SCAN": [{"eV_higher": 0.69, "bonded_to": "five O"}]}, "electrons": {"HSE06": {"oxide_edges_nearest_the_defect_in_the_clean_stack_eV": {"valence": -3.12, "conduction": 1.94}, "those_edges_as_the_layer_of_defects_shifts_them_eV": {"valence": -2.87, "conduction": 2.19}, "peaks_that_it_adds_in_that_gap": "none found", "bader_electrons_gained_by_the_electrode": -0.36, "bader_charges": {"Al299": 2.57, "O161": -1.49, "O232": -1.5, "O149": -1.49, "O182": -1.48}, "their_changes_from_the_clean_stack": {"O161": -0.15, "O232": -0.17, "O149": -0.14, "O182": -0.13}, "spin_on_the_near_atoms_muB": 0.0, "shift_of_the_oxide's_bands_eV_by_distance_from_that_interface": {"4 Å": 0.14, "7 Å": 0.21, "11 Å": 0.25, "13 Å": 0.21, "16 Å": 0.15}}, "LAK": {"oxide_edges_nearest_the_defect_in_the_clean_stack_eV": {"valence": -2.39, "conduction": 1.71}, "those_edges_as_the_layer_of_defects_shifts_them_eV": {"valence": -2.15, "conduction": 1.94}, "peaks_that_it_adds_in_that_gap": "none found", "bader_electrons_gained_by_the_electrode": -0.35, "bader_charges": {"Al299": 2.58, "O161": -1.5, "O232": -1.5, "O149": -1.48, "O182": -1.47}, "their_changes_from_the_clean_stack": {"O161": -0.15, "O232": -0.17, "O149": -0.14, "O182": -0.13}, "spin_on_the_near_atoms_muB": 0.0, "shift_of_the_oxide's_bands_eV_by_distance_from_that_interface": {"4 Å": 0.12, "7 Å": 0.21, "11 Å": 0.24, "13 Å": 0.22, "16 Å": 0.16}}, "r²SCAN": {"oxide_edges_nearest_the_defect_in_the_clean_stack_eV": {"valence": -2.28, "conduction": 1.72}, "those_edges_as_the_layer_of_defects_shifts_them_eV": {"valence": -2.04, "conduction": 1.95}, "peaks_that_it_adds_in_that_gap": "none found", "bader_electrons_gained_by_the_electrode": -0.34, "bader_charges": {"Al299": 2.58, "O161": -1.48, "O232": -1.49, "O149": -1.47, "O182": -1.46}, "their_changes_from_the_clean_stack": {"O161": -0.16, "O232": -0.18, "O149": -0.15, "O182": -0.14}, "spin_on_the_near_atoms_muB": 0.0, "shift_of_the_oxide's_bands_eV_by_distance_from_that_interface": {"4 Å": 0.11, "7 Å": 0.21, "11 Å": 0.24, "13 Å": 0.22, "16 Å": 0.15}}}, "run_times": ["search of the defect's forms with the learned potential PET-MAD (298 atoms): 262 s on 16 vCPUs (AMD EPYC).", "relaxation with r²SCAN (298 atoms): 122 s on 16 vCPUs (AMD EPYC).", "single point with r²SCAN, 4 runs (298 atoms): 236 to 1,921 s each on 32 vCPUs (AMD EPYC, AMD EPYC 9755).", "relaxation with r²SCAN, 7 runs (298 atoms): 388 to 1,604 s each on 32 vCPUs (AMD EPYC, AMD EPYC 9755, Intel Xeon).", "relaxations with a learned potential, and not DFT (298 atoms): 14 s on one shared H100.", "single point with r²SCAN (298 atoms): 21 s on one H100.", "relaxation with r²SCAN (298 atoms): 17 s on one H100.", "single point with HSE06, 2 runs (298 atoms): 178 s each on one H200.", "relaxation with HSE06 (298 atoms): 37 s on one H200.", "relaxation with HSE06, 3 runs (298 atoms): 37 to 79 s each on one H100.", "single point with HSE06 (298 atoms): 185 s on one H100.", "single point with LAK (298 atoms): 547 s on 32 vCPUs (AMD EPYC).", "single point with LAK, 2 runs (298 atoms): 48 to 50 s each on one H100."]}